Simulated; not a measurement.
{"formula": "Y3Rh2Ag", "space_group": "P4/mmm", "property": "electric field gradients and quadrupole couplings", "method": {"name": "r²SCAN", "program": "dft", "known_error": "In our tests on 74 crystals, 83 quadrupole couplings of various elements lay typically 10% from the measured ones, and within 25% four times in five, though small ones can be far off."}, "notes": ["The gradients are for atoms at rest. Vzz is the tensor's principal value of largest size. A site's number counts its element's sites in the structure's order."], "caution": "Some of these results are doubtful; see the notes after them.", "structure": {"cell": {"a": 3.438, "c": 10.781}, "sites": [["Y", "1a", 0, 0, 0], ["Y", "2g", 0, 0, 0.315], ["Rh", "2h", 0.5, 0.5, 0.1612], ["Ag", "1d", 0.5, 0.5, 0.5]], "relaxed_in": "r²SCAN", "starting_structure": "a calculated one from the Open Quantum Materials Database"}, "values": {"sites": {"Y1": {"Vzz_1e21_V_per_m2": -0.78, "asymmetry": 0.0}, "Y2": {"Vzz_1e21_V_per_m2": -1.45, "asymmetry": 0.0}, "Rh": {"Vzz_1e21_V_per_m2": -0.1, "asymmetry": 0.0}, "Ag": {"Vzz_1e21_V_per_m2": 1.47, "asymmetry": 0.0, "Vzz_axis": "along c"}}}, "ground_state": {"method": "r²SCAN", "program": "dft", "energy_above_hull_meV_per_atom": 0, "magnetic_order": "none"}, "notes_on_the_results": {"notes": ["At Ag, a coarser mesh of k-points changes the gradient by 13%.", "By Löwdin's projections, Ag's d orbitals hold 9.76 electrons, and dxy + dx²−y² − (dxz + dyz)/2 − dz² is 0.00, with z along the axis of Vzz. These counts move charge from anions to cations, so they compare only between sites with like neighbours, and to about 0.03 electron. A positive imbalance makes Vzz more positive, but uneven p orbitals, which aren't counted, often outweigh it.", "At Y1, Y2 and Rh, a coarser mesh of k-points may change the gradient by up to a quarter, or by 0.04 × 10²¹ V/m² where it is small."]}, "run_times": {"this_property": ["r²SCAN single point with electric field gradients (6 atoms, 3,240 k-points): 9 s on 16 vCPUs (AMD EPYC).", "r²SCAN single point with electric field gradients (6 atoms, 1,352 k-points): 17 s on 4 vCPUs (AMD EPYC).", "r²SCAN single point (6 atoms, 726 k-points): 15 s on 4 vCPUs (AMD EPYC).", "Together these used 4.5 vCPU-minutes."]}}